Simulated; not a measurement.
{"formula": "ZnBeGe2N4", "space_group": "I-4", "property": "point defect", "of": {"defect": "Al on Be's site"}, "method": {"name": "HSE06 supercell at one k-point, with the atoms held where r²SCAN left them after a search in PBEsol, and corrected for its size", "program": "VASP 6.6.1, with our DFT code for the band gap and the permittivities, and pydefect 0.10.1 for the correction"}, "notes": ["Charges from +1 to −1 were calculated, in a supercell of 80 atoms whose images lie 9.7 Å apart. There, at one mean-value k-point, away from Γ, VASP relaxed ten defect structures with PBEsol, and then, with r²SCAN, the best at each charge that the defect held. A relaxation stops, often at its first step in the second functional, once it is predicted to gain under 4 meV more in the first or 8 meV in the second, and that gain is counted. One that runs out of steps may have up to 50 meV left. The size correction (after Kumagai and Oba) uses a static permittivity of 9.7 to 9.8 by axis.", "Only the nearest neighbours are listed, so longer bonds may be left out.", "The remaining notes are on the crystal's structure and ground state.", "The gap in r²SCAN is typically 20 to 30% too narrow, by our tests."], "caution": "Some of these results are doubtful; see the notes after them.", "values": {"host_band_gap_eV": 3.83, "stable_charges": [1, 0], "transition_levels": [{"charges": "+1/0", "above_valence_band_eV": 3.79, "below_conduction_band_eV": 0.04, "kind": "shallow donor"}]}, "structure": {"cell": {"a": 4.352, "c": 8.648}, "sites": [["Zn", "2a", 0, 0, 0], ["Be", "2c", 0, 0.5, 0.25], ["Ge", "2b", 0, 0, 0.5], ["Ge", "2d", 0, 0.5, 0.75], ["N", "8g", 0.2286, 0.2429, 0.3658]], "relaxed_in": "r²SCAN", "starting_structure": "a calculated one from the Open Quantum Materials Database"}, "ground_state": {"method": "r²SCAN", "program": "our DFT code", "energy_above_hull_meV_per_atom": 38, "magnetic_order": "none"}, "notes_on_the_results": {"notes": ["VASP then ran HSE06 on two of the defect's structures and on the perfect cell, with the atoms held. Those are the states that were stable in r²SCAN or might become so, and the hybrid hasn't tested any other charge. The valence-band top is the perfect cell's highest level, moved by r²SCAN's step from its k-point to the true top, and the gap of 3.8 eV is HSE06's by our DFT code.", "As the Fermi level rises through the gap, the defect's charge goes from +1 to 0. (+1/0) is shallow: no deeper state of its electron was found, and a hydrogen-like model with a calculated band mass of 0.27 free-electron masses binds it by roughly 0.039 eV. No negative state was found to be stable in the gap.", "Counting from the valence-band top, the study from r²SCAN's energies, in the same gap, has (+1/0) shallow, about 0.039 eV from the conduction-band bottom by a hydrogen-like model.", "At a charge of +1, it has 4 N at 1.87 Å, where Be had 4 N at 1.80 Å.", "In HSE06 some of the charge is in a band at a charge of 0, so that state is left out.", "At a charge of −1 the extra electrons spread widely from each of the search's usual starting structures that settled in PBEsol, whose conduction band lies too low. So three distorted starting structures were relaxed again at a k-point where that band lies 0.90 eV higher. The lowest structure that kept those electrons localised was relaxed in r²SCAN at the usual k-point, and kept them there too.", "These further numbers aren't settled. A state at a charge of 0 isn't counted, since some of the charge is in a band. If it is counted, then by HSE06's own states, at +1 and 0, (+1/0) lies 0.42 eV inside the conduction band. The energy of so spread an electron depends on the cell. At its one k-point, the perfect crystal's lowest empty level lies 0.83 eV above the conduction-band bottom, and the electron gains up to 0.16 eV by exchange with itself.", "A shallow level's depth isn't the hybrid's own, since the model takes its mass and permittivity from the study in r²SCAN. HSE06 often makes so wide a gap too narrow, by a few tenths of an eV or, in the widest, by over 2 eV, so levels may lie further from one edge or both than is given, and one just inside the true gap may be missed."], "on_the_method": {"known_error": "Twenty donors' levels were 0.13 eV from measured ones on average, but the eight deeper than 0.1 eV were 0.3 off and the worst 1.2."}}, "run_times": {"this_property": ["Our DFT code, r²SCAN single point (8 atoms, 128 k-points): 4 s on 4 vCPUs (AMD EPYC 9R45).", "Our DFT code, HSE06 single point (8 atoms, 128 k-points): 15 s on 16 vCPUs (AMD EPYC).", "Our DFT code, r²SCAN single point with band energies (8 atoms, 245 k-points, bands at 4 k-points): 8 s on 4 vCPUs (AMD EPYC).", "Our DFT code, r²SCAN DFPT Γ-point phonons, permittivity and Born charges with their ground state (8 atoms, 6×6×6 k-mesh, further k-points of its own for the field's response): 18 s on 16 vCPUs (AMD EPYC).", "pydefect, finite-size charge corrections, 11 runs: 2 s each on 4 vCPUs (AMD EPYC), summing to 22 s.", "Its runs, timed or not, include those on the perfect crystal, and the semilocal search for the defect's structures."]}}